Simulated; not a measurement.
{"formula": "Cs2Ag2ZrTe4", "space_group": "C222", "property": "piezoelectric response", "method": {"name": "r²SCAN+rVV10, from the Berry phases and stresses of strained cells, the Born charges and the vibrations at Γ, at 0 K, with the response to a field in r²SCAN", "program": "dft", "known_error": "In our tests of r²SCAN on three crystals like wurtzite, d₃₃ was 2 to 20% from the measured one, and a soft crystal's coefficients, or those whose electrons' and atoms' parts largely cancel, can be much further off."}, "notes": ["The coefficients are the independent ones of one domain, in Voigt's notation, with x along a and y in the plane of a and b. e is for a held strain, and d for a free crystal. Both change sign in the inverted crystal.", "The values leave out spin–orbit coupling.", "The remaining notes are on the crystal's structure and ground state.", "r²SCAN+rVV10 puts Cu's and Ag's filled d levels too high, so such a compound's gap is typically 0.6 to 1.1 eV too narrow, and can close."], "caution": "Some of these results are doubtful; see the notes after them.", "values": {"largest_longitudinal_e_C_per_m2": 0.05, "largest_longitudinal_d_pC_per_N": 1.9, "largest_shear_d_pC_per_N": 6.4, "size_of_hydrostatic_d_pC_per_N": 0.0, "largest_longitudinal_g_mV_m_per_N": 25.7, "largest_thickness_coupling_k2_percent": 0.1, "largest_shear_thickness_coupling_k2_percent": 0.3, "largest_clamped_film_e31f_C_per_m2": 0.07, "largest_harvesting_figure_GPa": 0.07, "e_C_per_m2": {"e14": 0.02, "e25": 0.07, "e36": 0.02}, "d_pC_per_N": {"d14": 1.5, "d25": 6.4, "d36": 1.7}, "elastic_constants_GPa": {"C11": 44.6, "C12": 15.5, "C13": 11.0, "C22": 31.1, "C23": 15.9, "C33": 45.4, "C44": 14.0, "C55": 11.3, "C66": 13.9}}, "structure": {"cell": {"a": 6.547, "b": 15.207, "c": 6.543}, "sites": [["Cs", "4k", 0.25, 0.25, 0.2601], ["Ag", "2a", 0, 0, 0], ["Ag", "2c", 0.5, 0, 0.5], ["Zr", "2b", 0, 0.5, 0], ["Te", "8l", 0.2429, 0.3943, 0.7582]], "relaxed_in": "r²SCAN+rVV10", "starting_structure": "a measured one from the Crystallography Open Database"}, "ground_state": {"method": "r²SCAN+rVV10", "program": "dft", "energy_above_hull_meV_per_atom": 0, "magnetic_order": "none"}, "notes_on_the_results": {"notes": ["The longitudinal e is largest in size along (x, y, z) = (0.58, 0.58, 0.58), at +0.05 C/m². Of that, −0.07 comes from the electrons with the atoms held, and +0.12 from the atoms' shifts, to which the vibration at 227 cm⁻¹ (71% Zr and 27% Te, by kinetic energy) gives +0.06.", "A plate's most nearly longitudinal thickness vibration has a coupling k² of up to 0.1%, with the plate's normal along (x, y, z) = (0.57, 0.60, 0.57). Along it, the static permittivity with the cell held is 8.2, and the stiffness against stretching is 40 GPa. A shear thickness vibration's k² is up to 0.3%, with the normal along (x, y, z) = (0.00, 0.69, 0.73). Its motion is along (x, y, z) = (1.00, 0.00, 0.00), with an e of 0.05 C/m² in size and a stiffness at zero field of 12.5 GPa. The static permittivity along that normal is 8.0.", "In a film that its substrate holds in the plane, the transverse coefficient e₃₁,f, which is the charge on its faces for a stretch in the plane, is up to 0.07 C/m² in size, with the film's normal along b. With that normal, e₃₁,f is −0.07 C/m² for a stretch along (x, y, z) = (0.71, 0.00, −0.71), against +0.07 for one across that. Of the −0.07, +0.01 comes from the electrons with the atoms held, and −0.08 from the atoms' shifts, to which the vibration at 66 cm⁻¹ (80% Cs and 13% Ag, by kinetic energy) gives −0.12. The harvesting figure e₃₁,f²/ε is up to 0.07 GPa, with the normal along b, where the film's relative permittivity is 8.3.", "In size, the largest longitudinal d is 1.9 pC/N, along (x, y, z) = (0.58, 0.58, 0.58). The largest voltage coefficient g of a plate with electrodes on its faces, which is d over the free crystal's permittivity, both along its normal, is 25.7 mV m/N, along (x, y, z) = (0.57, 0.57, 0.58). The largest shear coefficient of any cut is 6.4 pC/N in size, with the field along b, and the shear in the plane normal to the field. The crystal isn't polar, so an equal pressure on all sides gives no polarisation.", "No total e here reaches 0.1 C/m², and two programs' values can differ by 0.02 C/m², so e and the figures that follow from it are rough."]}, "run_times": {"this_property": ["r²SCAN+rVV10 finite-difference Γ-point phonons with their ground state (9 atoms, 48 k-points): 58 s on 16 vCPUs (AMD EPYC).", "r²SCAN DFPT permittivity and Born charges with their ground state (9 atoms, 48 k-points, further k-points of its own for the field's response): 34 s on 16 vCPUs (AMD EPYC).", "r²SCAN+rVV10 single point with Berry-phase polarisation, 7 runs (9 atoms, 5×5×5 k-mesh): 25 to 37 s each on 4 vCPUs (AMD EPYC), summing to 3.9 min.", "Together these used 40 vCPU-minutes."]}}